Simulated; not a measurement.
{"formula": "Ca2Cr2O7", "space_group": "P-1", "property": "Bader charges", "method": {"name": "r²SCAN+U (U = 1 eV on Cr), with Bader's analysis of the density", "program": "our DFT code", "known_error": "In our tests on over 100 crystals, our DFT code's and VASP's mean charges of an element differed by 0.01 e in the median, and by about 0.3 e at most, in perchlorates, where our DFT code's match a calculation with all the electrons."}, "notes": ["Sites are numbered by element in the order of the structure's list, and are given only where an element's atoms differ by 0.05 e or more.", "A Bader charge is not an oxidation state: in a salt it's usually smaller, and in an alloy it also counts how the atoms share the space.", "Our own script averages the atoms' charges, and gives any maximum of the density on a bond between two like atoms of a non-metal or metalloid to those atoms.", "The remaining notes are on the crystal's structure and ground state.", "r²SCAN+U can choose the wrong magnetic order, or give one to a crystal that really has none."], "caution": "The crystal's structure or ground state is in some doubt; see the notes after the results.", "values": {"mean_charges_e": {"Ca": 1.65, "Cr": 2.12, "O": -1.08}, "charges_of_unlike_sites_e": {"O1": -1.11, "O2": -1.1, "O3": -1.09, "O4": -0.94, "O5": -1.16, "O6": -1.08, "O7": -1.06}, "mean_basin_volumes_Å3": {"Ca": 11.9, "Cr": 7.3, "O": 14.7}}, "structure": {"cell": {"a": 6.655, "b": 6.903, "c": 6.964, "alpha": 86, "beta": 62.92, "gamma": 83.82}, "sites": [["Ca", "2i", 0.2273, 0.4222, 0.2371], ["Ca", "2i", 0.2418, 0.8399, 0.8256], ["Cr", "2i", 0.2239, 0.934, 0.349], ["Cr", "2i", 0.3055, 0.3375, 0.7309], ["O", "2i", 0.0277, 0.8946, 0.6309], ["O", "2i", 0.1429, 0.1792, 0.9186], ["O", "2i", 0.1575, 0.4502, 0.6074], ["O", "2i", 0.2374, 0.7748, 0.1827], ["O", "2i", 0.3712, 0.5066, 0.8578], ["O", "2i", 0.3919, 0.1198, 0.2517], ["O", "2i", 0.4476, 0.7911, 0.4348]], "relaxed_in": "r²SCAN+U (U = 1 eV on Cr)", "starting_structure": "a guess, made by putting other elements into another crystal's structure, and relaxing or resizing it with learned potentials"}, "ground_state": {"method": "r²SCAN+U", "program": "our DFT code", "energy_above_hull_meV_per_atom": 55, "magnetic_order": "ferromagnetic", "kind_of_order_is_decided_in_this_method": false}, "notes_on_the_results": {"notes": ["The remaining notes are on the crystal's structure and ground state.", "The magnetic order is undecided, since the lowest states are too close to rank with confidence.", "The gap depends on the order: in r²SCAN+U and on the same k-points, another state, with opposed spins and no net moment, has a gap that is 0.12 eV wider.", "In our tests on oxides of tetravalent or pentavalent Cr, so narrow a gap in r²SCAN with a U was typically a quarter of HSE06's. So it may be several times too narrow, though the only one that we could set against measurement was too wide."]}, "run_times": {"this_property": ["Our DFT code, r²SCAN+U single point with Bader charges (22 atoms, 168 k-points, spin-polarised): 65 s on 16 vCPUs (AMD EPYC)."]}}